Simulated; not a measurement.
{"formula": "Rb3NdAc2S6", "space_group": "C2/m", "property": "effective masses", "method": {"name": "r²SCAN+rVV10 without spin–orbit coupling or phonons, as the bare bands' conductivity masses, averaged over each edge's carriers at 300 K", "program": "Our DFT code and BoltzTraP2 26.3.1", "known_error": "We have no test with 4f electrons in the core, and in our tests against HSE06 with spin–orbit coupling, r²SCAN's mean masses were 8% off for the electrons of 12 semiconductors and 13% off for the holes of nine, which were mostly too light."}, "notes": ["A carrier's mass is the harmonic mean over directions.", "The distance to the next band is the least at one k-point, among the states within 0.1 eV of the edge.", "Spin–orbit coupling on its heavy atoms can change the masses markedly.", "Real 4f levels, which are left out, can lie within the gap, and then take the place of a band edge.", "Coordinates of k are in the reciprocal axes of the conventional cell.", "The remaining notes are on the crystal's structure and ground state.", "Nd is calculated as trivalent, with its 4f electrons held in the core, so their moment and levels are left out. Its PAW file is pslibrary's, regenerated with an added f projector that was set by agreement with VASP.", "The gap in r²SCAN+rVV10 is usually too narrow, but the 4f levels that are left out, above all Pr's and Tb's, can really lie inside a wide gap, and make the real one narrower still."], "values": {"electron_mass_mₑ": 0.59, "electron_masses_by_direction_mₑ": {"along b": 0.55, "normal to the bc plane": 0.58, "along c": 0.67}, "electron_density_of_states_mass_mₑ": 1.2, "effective_density_of_conduction_states_at_300_K_per_cm3": 3.5e+19, "conduction_bottom_at": "zone-boundary point k = (0, 1, 0)", "distance_to_the_next_conduction_band_eV": 0.35, "hole_mass_mₑ": 1.8, "hole_masses_by_direction_mₑ": {"along a": 1.4, "along b": 1.4, "normal to the ab plane": 4.2}, "hole_density_of_states_mass_mₑ": 3.2, "effective_density_of_valence_states_at_300_K_per_cm3": 1.4e+20, "valence_top_at": "Γ", "distance_to_the_next_valence_band_eV": 0.0}, "structure": {"cell": {"a": 7.544, "b": 13.066, "c": 8.032, "beta": 108.26}, "sites": [["Rb", "2a", 0, 0, 0], ["Rb", "4g", 0, 0.3329, 0], ["Nd", "2d", 0, 0.5, 0.5], ["Ac", "4h", 0, 0.1666, 0.5], ["S", "4i", 0.2463, 0, 0.7043], ["S", "8j", 0.2291, 0.339, 0.7045]], "relaxed_in": "r²SCAN+rVV10", "starting_structure": "a calculated one from the Alexandria database"}, "ground_state": {"method": "r²SCAN+rVV10", "program": "our DFT code", "energy_above_hull_meV_per_atom": 5, "magnetic_order_without_4f_moments": "none"}, "notes_on_the_results": {"notes": ["Two bands meet at the valence top, to within 5 meV.", "The interpolation failed our checks on a uniform k-mesh of 180 points, so these masses are from one of 448, with any finer points near the band edges."]}, "run_times": {"this_property": ["Our DFT code, r²SCAN+rVV10 single point with band energies, 12 runs (12 atoms, 3×3×3 k-mesh): from 7 s (bands at 42 k-points) to 1.8 min (bands at 762 k-points) on 16 vCPUs, summing to 8.2 min.", "BoltzTraP2, band interpolation and Boltzmann transport (12 atoms, 9 bands, 606 irreducible k-points): 26 s on 4 vCPUs (Intel Xeon).", "BoltzTraP2, band interpolation and Boltzmann transport (12 atoms, 9 bands, 2,264 irreducible k-points): 2.7 min on 32 vCPUs (AMD EPYC).", "Together these used 3.7 vCPU-hours."]}}